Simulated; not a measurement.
{"formula": "Ba4SbSe2", "space_group": "I4_1/amd", "property": "electric field gradients and quadrupole couplings", "method": {"name": "r²SCAN+rVV10", "program": "dft", "known_error": "In our tests on 74 crystals, none a known magnet or with a U, 83 quadrupole couplings lay typically 10% from the measured ones, but small ones can be far off, and in four salts with nearly degenerate d orbitals Fe's Mössbauer splittings were mostly 1.6 to 3 times too large."}, "notes": ["The gradients are for atoms at rest. Vzz is the tensor's principal value of largest size. A coupling is the size of eQVzz/h, for the isotope's tabulated quadrupole moment Q (Stone, IAEA, INDC(NDS)-0833, 2021).", "Spin–orbit coupling is left out, which can move the gradients at and beside Sb. In our tests it moved some heavy elements' by next to nothing, and Bi's in Bi₂Se₃ by over half.", "The gradients are those of the magnetic state, whose order, uneven filling of the orbitals or slight distortion can give a site a gradient or an asymmetry that the structure's symmetry forbids. Where it makes a site's atoms differ, the largest is given. An NQR line leaves out the hyperfine field of that order, which would split it."], "caution": "Some of these results are doubtful; see the notes after them.", "structure": {"origin_choice": 2, "cell": {"a": 10.559, "c": 10.281}, "sites": [["Ba", "16h", 0, 0.0679, 0.1954], ["Sb", "4a", 0, 0.75, 0.125], ["Se", "8d", 0, 0, 0.5]], "relaxed_in": "r²SCAN+rVV10", "starting_structure": "a calculated one from the Alexandria database"}, "values": {"sites": {"Ba": {"Vzz_1e21_V_per_m2": -2.08, "asymmetry": 0.75, "isotope": "137Ba", "quadrupole_coupling_size_MHz": 11.9, "highest_NQR_line_MHz": 6.47}, "Sb": {"Vzz_1e21_V_per_m2": 2.18, "asymmetry": 0.0, "Vzz_axis": "along c", "isotope": "121Sb", "quadrupole_coupling_size_MHz": 28.6, "highest_NQR_line_MHz": 8.57}, "Se": {"Vzz_1e21_V_per_m2": -3.46, "asymmetry": 0.0}}}, "ground_state": {"method": "r²SCAN+rVV10", "program": "dft", "energy_above_hull_meV_per_atom": 101, "magnetic_order": "ferromagnetic"}, "notes_on_the_results": {"notes": ["By Löwdin's projections, Sb's p orbital along the axis of Vzz holds 1.34 electrons, and the two across it 1.33 each on average. These counts move charge from anions to cations, so they compare only between sites with like neighbours, and to about 0.03 electron. In our tests an imbalance of under 0.2 electron followed the gradient poorly.", "At Ba and Se, a coarser mesh of k-points may change the gradient by up to a quarter, or by 0.04 × 10²¹ V/m² where it is small.", "The remaining notes are on the crystal's structure and ground state.", "DFT often gives a metal weak moments that the real one lacks, so this one's may not be real."]}, "run_times": {"this_property": ["r²SCAN+rVV10 single point with electric field gradients, 2 runs (14 atoms, spin-polarised): 60 s (192 k-points) and 99 s (7×7×7 k-mesh) on 16 vCPUs (Intel Xeon).", "r²SCAN+rVV10 single point (14 atoms, 192 k-points, spin-polarised): 39 s on 16 vCPUs (AMD EPYC).", "Together these used 53 vCPU-minutes."]}}